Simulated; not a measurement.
{"formula": "Sc2AgZn16", "space_group": "R3m", "property": "electric field gradients and quadrupole couplings", "method": {"name": "r²SCAN", "program": "dft", "known_error": "In our tests on 74 crystals, 83 quadrupole couplings of various elements lay typically 10% from the measured ones, and within 25% four times in five, though small ones can be far off."}, "notes": ["The gradients are for atoms at rest. Vzz is the tensor's principal value of largest size. A coupling is the size of eQVzz/h, for the isotope's tabulated quadrupole moment Q (Stone, IAEA, INDC(NDS)-0833, 2021). A site's number counts its element's sites in the structure's order."], "caution": "Some of these results are doubtful; see the notes after them.", "structure": {"cell": {"a": 8.768, "c": 12.888}, "sites": [["Sc", "3a", 0, 0, 0], ["Sc", "3a", 0, 0, 0.3268], ["Ag", "3a", 0, 0, 0.5659], ["Zn", "3a", 0, 0, 0.7726], ["Zn", "9b", 0.1614, 0.8386, 0.1495], ["Zn", "9b", 0.168, 0.832, 0.4976], ["Zn", "9b", 0.1726, 0.8274, 0.8451], ["Zn", "18c", 0.0311, 0.364, 0.3307]], "relaxed_in": "r²SCAN", "starting_structure": "a calculated one from the Alexandria database"}, "values": {"sites": {"Sc1": {"Vzz_1e21_V_per_m2": -0.12, "asymmetry": 0.0, "Vzz_axis": "along c (towards a neighbouring Zn)", "isotope": "45Sc", "quadrupole_coupling_size_MHz": 0.653, "highest_NQR_line_MHz": 0.14}, "Sc2": {"Vzz_1e21_V_per_m2": 0.09, "asymmetry": 0.0, "Vzz_axis": "along c (towards a neighbouring Ag)", "isotope": "45Sc", "quadrupole_coupling_size_MHz": 0.504, "highest_NQR_line_MHz": 0.108}, "Ag": {"Vzz_1e21_V_per_m2": -0.93, "asymmetry": 0.0}, "Zn1": {"Vzz_1e21_V_per_m2": -1.6, "asymmetry": 0.0, "isotope": "67Zn", "quadrupole_coupling_size_MHz": 4.73, "highest_NQR_line_MHz": 1.42}, "Zn2": {"Vzz_1e21_V_per_m2": 1.39, "asymmetry": 0.81, "isotope": "67Zn", "quadrupole_coupling_size_MHz": 4.11, "highest_NQR_line_MHz": 1.12}, "Zn3": {"Vzz_1e21_V_per_m2": -0.72, "asymmetry": 0.56, "isotope": "67Zn", "quadrupole_coupling_size_MHz": 2.12, "highest_NQR_line_MHz": 0.602}, "Zn4": {"Vzz_1e21_V_per_m2": -1.71, "asymmetry": 0.66, "isotope": "67Zn", "quadrupole_coupling_size_MHz": 5.05, "highest_NQR_line_MHz": 1.41}, "Zn5": {"Vzz_1e21_V_per_m2": 2.59, "asymmetry": 0.96, "isotope": "67Zn", "quadrupole_coupling_size_MHz": 7.64, "highest_NQR_line_MHz": 2.03}}}, "ground_state": {"method": "r²SCAN", "program": "dft", "energy_above_hull_meV_per_atom": 2, "magnetic_order": "none"}, "notes_on_the_results": {"notes": ["At Sc1, a coarser mesh of k-points changes the gradient by 14%.", "At Sc2, a coarser mesh of k-points changes the gradient by 10%.", "At Ag, Zn1, Zn2, Zn3, Zn4 and Zn5, a coarser mesh of k-points may change the gradient by up to a quarter, or by 0.04 × 10²¹ V/m² where it is small.", "Where the asymmetry is near 1, Vzz's sign and axis say little."]}, "run_times": {"this_property": ["r²SCAN single point with electric field gradients, 2 runs (19 atoms): 32 s (400 k-points) and 39 s (704 k-points) on 16 vCPUs (AMD EPYC)."]}}